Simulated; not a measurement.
{"formula": "Gd5V2O12", "space_group": "C2", "property": "piezoelectric response", "method": {"name": "r²SCAN+U (U = 1 eV on V), from the Berry phases and stresses of strained cells, the Born charges and the vibrations at Γ, at 0 K, with those charges from Berry phases, and with the electronic permittivity in HSE06, in its magnetic order", "program": "dft", "known_error": "In our tests of r²SCAN on three crystals like wurtzite, d₃₃ was 2 to 20% from the measured one, and a soft crystal's coefficients, or those whose electrons' and atoms' parts largely cancel, can be much further off; none of those tests was on a magnet."}, "notes": ["Perturbation theory here doesn't take r²SCAN with spin, so the electronic permittivity, on which k² and g rest in part, is HSE06's. In our tests HSE06's electronic permittivity was 5% below the measured one in MnO, and 7 to 25% below PBEsol+U's in four oxides.", "The coefficients are the independent ones of one domain, in Voigt's notation, with x along a and y in the plane of a and b. e is for a held strain, and d for a free crystal. Both change sign in the inverted crystal.", "The remaining notes are on the crystal's structure and ground state.", "In our tests on oxides, the gap in r²SCAN with a U missed measured ones by 0.5 eV on average, and was about as often too wide as too narrow.", "r²SCAN+U can choose the wrong magnetic order, or give one to a crystal that really has none."], "caution": "The crystal's structure or ground state is in some doubt; see the notes after the results.", "structure": {"cell": {"a": 12.257, "b": 5.861, "c": 7.372, "beta": 107.47}, "sites": [["Gd", "2a", 0, 0, 0], ["Gd", "4c", 0.1906, 0.5014, 0.3321], ["Gd", "4c", 0.1925, 0.5026, 0.8575], ["V", "2b", 0, 0.2664, 0.5], ["V", "2b", 0, 0.793, 0.5], ["O", "4c", 0.0003, 0.5059, 0.3245], ["O", "4c", 0.0011, 0.9885, 0.6803], ["O", "4c", 0.1535, 0.251, 0.0773], ["O", "4c", 0.1544, 0.7509, 0.078], ["O", "4c", 0.1563, 0.7408, 0.577], ["O", "4c", 0.1563, 0.2549, 0.5768]], "relaxed_in": "r²SCAN+U (U = 1 eV on V)", "starting_structure": "a guess, made by putting other elements into another crystal's structure, and relaxing or resizing it with learned potentials"}, "values": {"largest_longitudinal_e_C_per_m2": 1.11, "largest_longitudinal_d_pC_per_N": 4.9, "largest_shear_d_pC_per_N": 5.1, "size_of_hydrostatic_d_pC_per_N": 4.2, "largest_longitudinal_g_mV_m_per_N": 28.9, "largest_thickness_coupling_k2_percent": 3.0, "largest_shear_thickness_coupling_k2_percent": 1.2, "largest_clamped_film_e31f_C_per_m2": 0.48, "largest_harvesting_figure_GPa": 1.5, "e_C_per_m2": {"e14": 0.04, "e16": -0.07, "e21": 0.19, "e22": 1.11, "e23": 0.42, "e25": -0.09, "e34": -0.13, "e36": 0.06}, "d_pC_per_N": {"d14": 0.9, "d16": -1.1, "d21": -1.4, "d22": 4.9, "d23": 0.7, "d25": -1.5, "d34": -2.4, "d36": 1.2}, "elastic_constants_GPa": {"C11": 293, "C12": 105, "C13": 119, "C22": 246, "C23": 85.9, "C33": 245, "C44": 56.7, "C55": 73.8, "C66": 69.0, "C15": 8.2, "C25": 5.6, "C35": 4.5, "C46": 8.1}}, "ground_state": {"method": "r²SCAN+U", "program": "dft", "energy_above_hull_meV_per_atom": 8, "magnetic_order": "ferrimagnetic", "kind_of_order_is_decided_in_this_method": false}, "notes_on_the_results": {"notes": ["The longitudinal e is largest in size along b, at +1.11 C/m². Of that, −0.11 comes from the electrons with the atoms held, and +1.22 from the atoms' shifts, to which the vibration at 282 cm⁻¹ (70% O and 26% V, by kinetic energy) gives +0.89.", "A plate's most nearly longitudinal thickness vibration has a coupling k² of up to 3.0%, with the plate's normal along b. Along it, the static permittivity with the cell held is 18.6, and the stiffness against stretching is 246 GPa. A shear thickness vibration's k² is up to 1.2%, with the normal along (x, y, z) = (0.54, 0.82, 0.17). Its motion is along (x, y, z) = (0.75, −0.60, 0.26), with an e of 0.40 C/m² in size and a stiffness at zero field of 80.8 GPa. The static permittivity along that normal is 18.8.", "In a film that its substrate holds in the plane, the transverse coefficient e₃₁,f, which is the charge on its faces for a stretch in the plane, is up to 0.48 C/m² in size, with the film's normal along (x, y, z) = (−0.52, −0.52, 0.68). With that normal, e₃₁,f is −0.48 C/m² for a stretch along (x, y, z) = (−0.27, 0.85, 0.44), against 0.00 for one across that. Of the −0.48, −0.11 comes from the electrons with the atoms held, and −0.37 from the atoms' shifts, to which the vibration at 74 cm⁻¹ (63% Gd and 27% V, by kinetic energy) gives −0.24. The harvesting figure e₃₁,f²/ε is up to 1.5 GPa, with the normal along (x, y, z) = (−0.42, 0.52, 0.74), where the film's relative permittivity is 17.6.", "In size, the largest longitudinal d is 4.9 pC/N, along b. The largest voltage coefficient g of a plate with electrodes on its faces, which is d over the free crystal's permittivity, both along its normal, is 28.9 mV m/N, along b. The largest shear coefficient of any cut is 5.1 pC/N in size, with the field along (x, y, z) = (0.54, 0.83, 0.15), and the shear in a plane that contains the field. The hydrostatic coefficient, which is the polarisation that an equal pressure on all sides gives, is 4.2 pC/N in size. For a field along the polar axis, in whichever sense gives the larger result, the least of the three principal strain coefficients is −1.6 pC/N.", "For comparison, the crystal was relaxed again and calculated wholly in PBEsol, with a U of 2.4 eV on V. Its volume there is 2.1% smaller. Its gap on the k-mesh is then 1.27 eV. That gives a largest longitudinal e of 1.08 C/m² and d of 4.8 pC/N. That relaxation, and any run in PBEsol with phonons or Berry phases, count in this record's times, but not in its values.", "The remaining notes are on the crystal's structure and ground state.", "The magnetic order is undecided, since the lowest states are too close to rank with confidence."]}, "run_times": {"this_property": ["r²SCAN+U finite-difference Γ-point phonons with their ground state (19 atoms, 72 k-points, spin-polarised): 21 min on 16 vCPUs (Intel Xeon).", "r²SCAN+U single point with Berry-phase polarisation, 67 runs (19 atoms, spin-polarised): from 25 s to 2.1 min (both of those: 100 k-points) on 16 vCPUs, summing to 58 min.", "HSE06 single point (19 atoms, 3×3×3 k-mesh, spin-polarised): 6.7 min on 16 vCPUs (Intel Xeon).", "HSE06 DFPT permittivity and Born charges with their ground state (19 atoms, 3×3×3 k-mesh, further k-points of its own for the field's response, spin-polarised): 9.1 min on 32 vCPUs (Intel Xeon).", "PBEsol+U single point, 4 runs (19 atoms, spin-polarised): from 21 s (30 k-points, light settings) to 29 s (36 k-points) on 4 vCPUs (AMD EPYC), summing to 96 s.", "PBEsol+U single point (19 atoms, 180 k-points, spin-polarised): 30 s on 16 vCPUs (AMD EPYC).", "PBEsol+U search for the lowest filling of the orbitals, 2 runs (19 atoms, 15 k-points, spin-polarised, light settings): 24 to 84 s each on 4 vCPUs (AMD EPYC).", "PBEsol+U relaxation (19 atoms, 36 k-points, spin-polarised, 8 steps): 23 s on 16 vCPUs (AMD EPYC).", "PBEsol+U single point with band energies, 3 runs (19 atoms, 180 k-points, spin-polarised): from 30 s (bands at 15 k-points) to 53 s (bands at 107 k-points) on 16 vCPUs (AMD EPYC), summing to 2.1 min.", "PBEsol+U DFPT Γ-point phonons, permittivity and Born charges with their ground state (19 atoms, 120 k-points, further k-points of its own for the field's response, spin-polarised): 5.3 min on 16 vCPUs (Intel Xeon).", "PBEsol+U single point with Berry-phase polarisation, 9 runs (19 atoms, 180 k-points, spin-polarised): 23 to 93 s each on 16 vCPUs, summing to 8.8 min.", "Together these used 32 vCPU-hours."]}}